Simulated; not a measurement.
{"formula": "BiSc2RuO8", "space_group": "Cmmm", "property": "electric field gradients and quadrupole couplings", "method": {"name": "r²SCAN", "program": "dft", "known_error": "In our tests on 74 crystals, none a known magnet or with a U, 83 quadrupole couplings lay typically 10% from the measured ones, but small ones can be far off, and in four salts with nearly degenerate d orbitals Fe's Mössbauer splittings were mostly 1.6 to 3 times too large."}, "notes": ["The gradients are for atoms at rest. Vzz is the tensor's principal value of largest size. A coupling is the size of eQVzz/h, for the isotope's tabulated quadrupole moment Q (Stone, IAEA, INDC(NDS)-0833, 2021, and for Bi arXiv:2503.19488). A site's number counts its element's sites in the structure's order. The gradients are calculated with harder PAW data than usual, which can change the gradients at elements other than Bi by about a tenth.", "Spin–orbit coupling is left out, which can move the gradients at and beside Bi. In our tests it moved some heavy elements' by next to nothing, and Bi's in Bi₂Se₃ by over half.", "The gradients are those of the magnetic state, whose order, uneven filling of the orbitals or slight distortion can give a site a gradient or an asymmetry that the structure's symmetry forbids. Where it makes a site's atoms differ, the largest is given. An NQR line leaves out the hyperfine field of that order, which would split it.", "The remaining notes are on the crystal's structure and ground state.", "The magnetic orders were compared without spin–orbit coupling, which is strong on Ru, and can change which is lowest.", "r²SCAN can choose the wrong magnetic order, or give one to a crystal that really has none."], "caution": "Some of these results are doubtful; see the notes after them.", "structure": {"cell": {"a": 6.676, "b": 6.806, "c": 6.426}, "sites": [["Bi", "2a", 0, 0, 0], ["Sc", "4l", 0, 0.5, 0.2516], ["Ru", "2d", 0, 0, 0.5], ["O", "4g", 0.3123, 0, 0], ["O", "4h", 0.2811, 0, 0.5], ["O", "8n", 0, 0.1908, 0.2702]], "relaxed_in": "r²SCAN", "starting_structure": "a calculated one from the Alexandria database"}, "values": {"sites": {"Bi": {"Vzz_1e21_V_per_m2": 34.5, "asymmetry": 0.24, "Vzz_axis": "along b", "isotope": "209Bi", "quadrupole_coupling_size_MHz": 352, "highest_NQR_line_MHz": 58.4}, "Sc": {"Vzz_1e21_V_per_m2": -1.44, "asymmetry": 0.87, "isotope": "45Sc", "quadrupole_coupling_size_MHz": 7.67, "highest_NQR_line_MHz": 1.51}, "Ru": {"Vzz_1e21_V_per_m2": -17.2, "asymmetry": 0.13, "isotope": "101Ru", "quadrupole_coupling_size_MHz": 192, "highest_NQR_line_MHz": 57.3}, "O1": {"Vzz_1e21_V_per_m2": 8.27, "asymmetry": 0.03, "isotope": "17O", "quadrupole_coupling_size_MHz": 5.12, "highest_NQR_line_MHz": 1.54}, "O2": {"Vzz_1e21_V_per_m2": -5.71, "asymmetry": 0.16, "isotope": "17O", "quadrupole_coupling_size_MHz": 3.53, "highest_NQR_line_MHz": 1.05}, "O3": {"Vzz_1e21_V_per_m2": -8.2, "asymmetry": 0.91, "isotope": "17O", "quadrupole_coupling_size_MHz": 5.08, "highest_NQR_line_MHz": 1.36}}}, "ground_state": {"method": "r²SCAN", "program": "dft", "energy_above_hull_meV_per_atom": 37, "magnetic_order": "antiferromagnetic"}, "notes_on_the_results": {"notes": ["By Löwdin's projections, Bi's p orbital along the axis of Vzz holds 0.51 electrons, and the two across it 0.56 each on average. These counts move charge from anions to cations, so they compare only between sites with like neighbours, and to about 0.03 electron. In our tests an imbalance of under 0.2 electron followed the gradient poorly.", "Where the asymmetry is near 1, Vzz's sign and axis say little.", "The remaining notes are on the crystal's structure and ground state.", "Without a U, the gap in r²SCAN of a compound with moments on an open d shell can be several times too narrow."]}, "run_times": {"this_property": ["r²SCAN single point with electric field gradients (24 atoms, 384 k-points, spin-polarised, 800 eV cutoff): 1.9 min on 16 vCPUs (AMD EPYC).", "r²SCAN single point (24 atoms, 384 k-points, spin-polarised): 86 s on 16 vCPUs (AMD EPYC).", "Together these used 54 vCPU-minutes."]}}